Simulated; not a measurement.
{"formula": "C9H10NO9Tb", "space_group": "P-1", "property": "one free layer's structure and bands, and the energy to peel it off the crystal", "method": {"name": "r²SCAN+rVV10, with HSE06 for the gap that is marked so", "program": "our DFT code", "known_error": "In our tests its exfoliation energies lay within the wide scatter of measurements for three crystals and 35% under the one measurement for a fourth, the gaps of 11 monolayers were on average a fifth narrower than tunnelling spectra give on a substrate (which itself narrows them), and the ionisation energies of three dichalcogenides were within 0.15 eV of the usual values on a substrate, so that with the narrow gaps their affinities came out 0.4 to 0.6 eV too large, while wide-gap BN's ionisation energy was 1.5 eV too small. Those tests were all without HSE06."}, "notes": ["The layers touch through hydrogen atoms and may be held by hydrogen bonds, which hold none of the crystals in our tests.", "Here k is in the reciprocal vectors of the layer's cell.", "The band edges leave out the 4f levels of Tb, which may really lie in the gap and set the ionisation energy or the affinity.", "The layer's values leave out spin–orbit coupling.", "The shortest contact between the crystal's layers is H–O.", "The layer was relaxed with about 14 Å of vacuum between its images, keeping its symmetry, and wasn't tested for distortions or unstable vibrations. Its cell is converged to about 0.3% by its stress, with any steps made between relaxations in fixed cells.", "The space group and the ground state are the bulk crystal's, as are the sizes of the errors in the later notes, though their warnings about the method hold for the layer too.", "The remaining notes are on the crystal's structure and ground state.", "Tb is calculated as trivalent, with its 4f electrons held in the core, so their moment and levels are left out. Its PAW file is pslibrary's, regenerated with an added f projector that was set by agreement with VASP.", "Tb's filled 4f level can really lie above the anions' bands, and narrow the gap greatly.", "The gap in r²SCAN+rVV10 is usually too narrow, unless a real 4f level lies inside it."], "caution": "Some of these results are doubtful; see the notes after them.", "values": {"exfoliation_energy_meV_per_Å2": 42.9, "exfoliation_energy_meV_per_atom": 43, "layer_band_gap_eV": 3.16, "layer_gap_is_direct": null, "layer_least_direct_gap_eV": 3.17, "layer_least_direct_gap_at": "k = (0.5, 0)", "layer_band_gap_hse06_eV": 3.95, "layer_ionisation_energy_eV": 4.97, "layer_electron_affinity_eV": 1.81, "layer_magnetic_order_without_4f_moments": "none", "layer_thickness_between_outermost_nuclei_Å": 14.77, "layer_strain_when_freed_percent": {"least": 0.5, "greatest": 1.7}, "layer_spacing_in_the_crystal_Å": 9.75, "shortest_contact_between_layers_Å": 1.75}, "structure": {"free_layer": {"layer_group_in_its_standard_setting": "p-1", "cell": {"a": 7.243, "b": 8.572, "gamma": 94.6}, "columns": ["element", "x", "y", "height_Å"], "atoms": [["N", 0.7665, 0.7523, -5.55], ["N", 0.2335, 0.2477, 5.55], ["H", 0.8135, 0.5193, -7.383], ["H", 0.5882, 0.4922, -6.705], ["H", 0.713, 0.7875, -6.423], ["H", 0.7598, 0.3692, -6.196], ["H", 0.8767, 0.4311, -3.964], ["H", 0.7462, 0.1241, -3.746], ["H", 0.5757, 0.2041, -3.156], ["H", 0.9103, 0.9086, -2.622], ["H", 0.1464, 0.2376, -1.786], ["H", 0.1089, 0.0833, -1.029], ["H", 0.8911, 0.9167, 1.029], ["H", 0.8536, 0.7623, 1.786], ["H", 0.0897, 0.0914, 2.622], ["H", 0.4243, 0.7959, 3.156], ["H", 0.2538, 0.8759, 3.746], ["H", 0.1233, 0.5689, 3.964], ["H", 0.2402, 0.6308, 6.196], ["H", 0.287, 0.2125, 6.423], ["H", 0.4118, 0.5078, 6.705], ["H", 0.1865, 0.4807, 7.383], ["Tb", 0.7825, 0.277, -0.816], ["Tb", 0.2175, 0.723, 0.816], ["C", 0.7353, 0.4885, -6.473], ["C", 0.7907, 0.5976, -5.357], ["C", 0.8051, 0.8709, -4.627], ["C", 0.8603, 0.5529, -4.164], ["C", 0.8768, 0.8215, -3.385], ["C", 0.9024, 0.6669, -3.168], ["C", 0.9739, 0.6167, -1.831], ["C", 0.4914, 0.5269, -0.738], ["C", 0.4192, 0.0426, -0.293], ["C", 0.5808, 0.9574, 0.293], ["C", 0.5086, 0.4731, 0.738], ["C", 0.0261, 0.3833, 1.831], ["C", 0.0976, 0.3331, 3.168], ["C", 0.1232, 0.1785, 3.385], ["C", 0.1397, 0.4471, 4.164], ["C", 0.1949, 0.1291, 4.627], ["C", 0.2093, 0.4024, 5.357], ["C", 0.2647, 0.5115, 6.473], ["O", 0.7745, 0.0074, -4.95], ["O", 0.7071, 0.1989, -3.048], ["O", 0.9862, 0.4722, -1.644], ["O", 0.0497, 0.1553, -1.634], ["O", 0.5979, 0.4712, -1.567], ["O", 0.0158, 0.7219, -0.994], ["O", 0.3724, 0.6213, -0.982], ["O", 0.4589, 0.1655, -0.928], ["O", 0.2584, 0.9791, -0.079], ["O", 0.7416, 0.0209, 0.079], ["O", 0.5411, 0.8345, 0.928], ["O", 0.6276, 0.3787, 0.982], ["O", 0.9841, 0.2781, 0.994], ["O", 0.4021, 0.5288, 1.567], ["O", 0.9503, 0.8447, 1.634], ["O", 0.0138, 0.5278, 1.644], ["O", 0.2929, 0.8011, 3.048], ["O", 0.2255, 0.9926, 4.95]], "relaxed_in": "r²SCAN+rVV10"}, "bulk_crystal": {"cell": {"a": 7.201, "b": 8.434, "c": 10.33, "alpha": 106.21, "beta": 98.79, "gamma": 94.41}, "sites": [["N", "2i", 0.1738, 0.046, 0.4157], ["H", "2i", 0.026, 0.6397, 0.6318], ["H", "2i", 0.0305, 0.7399, 0.2613], ["H", "2i", 0.1024, 0.0448, 0.3215], ["H", "2i", 0.173, 0.6371, 0.3599], ["H", "2i", 0.1625, 0.5001, 0.6095], ["H", "2i", 0.2731, 0.7379, 0.2528], ["H", "2i", 0.3395, 0.3196, 0.7248], ["H", "2i", 0.3391, 0.7897, 0.587], ["H", "2i", 0.3983, 0.3475, 0.2006], ["H", "2i", 0.4148, 0.4526, 0.1021], ["Tb", "2i", 0.2631, 0.7425, 0.9068], ["C", "2i", 0.0315, -0.0013, 0.0743], ["C", "2i", 0.0876, 0.4622, 0.0249], ["C", "2i", 0.1705, 0.7448, 0.3214], ["C", "2i", 0.213, 0.1998, 0.5129], ["C", "2i", 0.2186, 0.9007, 0.4378], ["C", "2i", 0.3048, 0.2018, 0.6451], ["C", "2i", 0.3062, 0.9039, 0.5662], ["C", "2i", 0.3477, 0.0562, 0.6707], ["C", "2i", 0.4367, 0.0586, 0.8132], ["O", "2i", 0.0556, 0.922, 0.8369], ["O", "2i", 0.0645, 0.3602, 0.0896], ["O", "2i", 0.1368, 0.6016, 0.6771], ["O", "2i", 0.165, 0.3265, 0.4804], ["O", "2i", 0.1648, 0.9179, 0.0963], ["O", "2i", 0.242, 0.5123, -0.0037], ["O", "2i", 0.4485, 0.9199, 0.8361], ["O", "2i", 0.5088, 0.5871, 0.8281], ["O", "2i", 0.4938, 0.1974, 0.8998]], "relaxed_in": "r²SCAN+rVV10", "starting_structure": "a measured one from the Crystallography Open Database"}}, "ground_state": {"method": "r²SCAN+rVV10", "program": "our DFT code", "energy_above_hull_meV_per_atom": 116, "magnetic_order_without_4f_moments": "none"}, "notes_on_the_results": {"notes": ["The layer changes its shape when it's freed, with atoms moving by up to 1.1 Å.", "The layer's gap comes out indirect, with its valence top at k = (0.5, −0.5) and its conduction bottom at Γ, but by under 0.1 eV, too little for the method to settle.", "In HSE06, by our DFT code, at the same positions and without spin–orbit coupling, the layer's gap is 3.95 eV, direct or nearly so. The crystal's gap in HSE06 is 3.75 eV."]}, "run_times": {"this_property": ["Our DFT code, r²SCAN+rVV10 single point, 5 runs (60 atoms): from 14 s (36 k-points) to 22 s (12 k-points, cell with vacuum) on 16 vCPUs (AMD EPYC), summing to 88 s.", "Our DFT code, r²SCAN+rVV10 relaxation in a fixed cell, 6 runs (60 atoms, 12 k-points, cell with vacuum): from 46 s (9 steps) to 2.0 min (20 steps) on 16 vCPUs (AMD EPYC), summing to 10 min.", "Our DFT code, r²SCAN+rVV10 single point with band energies, 2 runs (60 atoms, 12 k-points, cell with vacuum): 54 s (bands at 42 k-points) and 56 s (bands at 35 k-points) on 16 vCPUs (AMD EPYC).", "Our DFT code, HSE06 single point with band energies, 2 runs (60 atoms): 5.6 min (18 k-points, bands at 3 k-points) and 13 min (4 k-points, bands at 2 k-points, cell with vacuum) on 32 vCPUs (AMD EPYC).", "Together these used 14 vCPU-hours."]}}